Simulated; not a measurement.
{"formula": "InGaSn2", "space_group": "P4/mmm", "property": "orbital make-up of the electronic states", "method": {"name": "r²SCAN, with Löwdin's projections of the states", "program": "our DFT code", "known_error": "In our tests on 61 crystals, our DFT code and VASP agreed within 0.05 eV on a centre and 1 point on a share nine times in ten, but another choice of orbitals often changes a share by 10 to 60% of itself, and typically moves a centre by 0.1 eV, or by 0.3 for an early metal's d and 0.7 for a metal's p."}, "notes": ["Our DFT code projects the states on free atoms' orbitals, made orthogonal by Löwdin's method, and our own script averages over energy, so counts and shares are approximate.", "A shell's centre is the mean energy of the middle 80% of its filled states, over all its element's atoms, and its marks are the means around their 10% and 90% points. Its count includes its share of the bonds, so a formally empty shell has one too.", "Energies are from the Fermi level, and states are counted down to −17 eV. A shell may have gaps between its marks, so its centre is a mean and needn't be a level. Weight in a distant band can pull a mark far out, and the centre too.", "Densities of states are of both spins, and are converged to about 5%, except beside narrow peaks and in dips. Those at the Fermi level are averaged over about 0.1 eV, so beside a steep edge they take in its tail.", "The rest of the states lies in shells that aren't named, such as most elements' outer s, or in no orbital, as between the atoms.", "These states are calculated without spin–orbit coupling, which would split In 5p and Sn 5p.", "The remaining notes are on the crystal's structure and ground state.", "r²SCAN puts grey tin, the reference for Sn, about 0.1 eV per atom too far below white tin, the metal (against the real difference in Mehl et al., arXiv:2010.07168). So a metal's formation energy can be about 0.1 eV too high for each Sn atom, as our fit to measured intermetallics also finds, with a wide scatter. That changes its energy above the hull only where elemental Sn is a competing phase."], "structure": {"cell": {"a": 4.557, "c": 4.825}, "sites": [["In", "1a", 0, 0, 0], ["Ga", "1c", 0.5, 0.5, 0], ["Sn", "2e", 0, 0.5, 0.5]], "relaxed_in": "r²SCAN", "starting_structure": "a calculated one from the Alexandria database"}, "values": {"filled_shells": {"In 5s": {"electrons_per_atom": 1.4, "centre_eV": -4.41, "lower_mark_eV": -8.7, "upper_mark_eV": -0.8}, "In 5p": {"electrons_per_atom": 1.7, "centre_eV": -4.28, "lower_mark_eV": -9.3, "upper_mark_eV": -0.7}, "Ga 4s": {"electrons_per_atom": 1.5, "centre_eV": -4.8, "lower_mark_eV": -8.6, "upper_mark_eV": -1.1}, "Ga 4p": {"electrons_per_atom": 1.7, "centre_eV": -3.75, "lower_mark_eV": -9.0, "upper_mark_eV": -0.6}, "Sn 5s": {"electrons_per_atom": 1.6, "centre_eV": -6.44, "lower_mark_eV": -9.9, "upper_mark_eV": -1.8}, "Sn 5p": {"electrons_per_atom": 2.2, "centre_eV": -3.33, "lower_mark_eV": -8.1, "upper_mark_eV": -0.5}}, "states_at_the_fermi_level_per_eV_per_atom": 0.47, "mean_states_per_eV_per_atom_in_ranges_from_the_fermi_level": {"−1.5 to 0 eV": 0.46, "−0.3 to 0 eV": 0.53, "0 to 0.3 eV": 0.45, "0 to 1.5 eV": 0.45}, "shares_at_the_fermi_level_percent": {"Sn 5p": 46, "Ga 4p": 14, "In 5p": 12, "Sn 5s": 9, "In 5s": 8, "Ga 4s": 7, "the rest": 3}, "states_at_the_fermi_level_per_eV_per_atom_of_its_element": {"In 5s": 0.15, "In 5p": 0.23, "Ga 4s": 0.14, "Ga 4p": 0.26, "Sn 5s": 0.085, "Sn 5p": 0.44}}, "ground_state": {"method": "r²SCAN", "program": "our DFT code", "energy_above_hull_meV_per_atom": 184, "magnetic_order": "none"}, "notes_on_the_results": {"notes": ["Within 1.5 eV of the Fermi level the density of states, per eV and atom and averaged over about 0.1 eV, is highest (0.55) at −0.25 eV. Within 1.5 eV of the Fermi level it is lowest (0.42) at −0.85 eV."]}, "run_times": {"this_property": ["Our DFT code, r²SCAN single point with density of states (4 atoms, 8×8×8 k-mesh, 3,150-point k-mesh for the density of states): 33 s on 4 vCPUs (Intel Xeon)."]}}